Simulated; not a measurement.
{"formula": "Ti2MnNi2Al5", "space_group": "P4/mbm", "property": "altermagnetism and spin splitting", "method": {"name": "r²SCAN", "program": "dft", "known_error": "Its classing of a given order agreed with a second analysis for all 137 antiferromagnets in our tests, and r²SCAN overstated the largest splitting by 40% in the one metal that we set against photoemission (Yang et al., arXiv:2405.12575)."}, "notes": ["The remaining notes are on the crystal's structure and ground state.", "r²SCAN can give a metal moments that are too large, or that the real one lacks, and can choose the wrong order."], "caution": "The crystal's structure or ground state is in some doubt; see the notes after the results.", "structure": {"cell": {"a": 8.658, "c": 3.829}, "sites": [["Ti", "4g", 0.1795, 0.6795, 0], ["Mn", "2a", 0, 0, 0], ["Ni", "4g", 0.3829, 0.8829, 0], ["Al", "2c", 0, 0.5, 0.5], ["Al", "8j", 0.0647, 0.2081, 0.5]], "relaxed_in": "r²SCAN", "starting_structure": "a calculated one from the Alexandria database"}, "values": {"is_altermagnet": true, "largest_spin_moment_within_a_sphere_μB": 3.44, "wave_type": "g", "mean_splitting_in_the_top_1_eV_of_filled_states_eV": 0.022, "mean_splitting_in_the_bottom_1_eV_of_empty_states_eV": 0.023, "largest_splitting_in_those_filled_states_eV": 0.176, "largest_spin_polarisation_of_a_current_percent": 0, "is_clearly_below_other_sorts_of_order": false, "best_other_order_less_best_altermagnet_meV_per_magnetic_atom": 2.4}, "ground_state": {"method": "r²SCAN", "program": "dft", "energy_above_hull_meV_per_atom": 76, "magnetic_order": "antiferromagnetic", "kind_of_order_is_decided_in_this_method": false}, "notes_on_the_results": {"notes": ["In the calculated order, spins are parallel out to 3.83 Å, and opposed in all of the Mn–Mn pairs at 6.12 Å and in all at 7.22 Å. The real crystal's pattern can be another.", "It is an altermagnet, of g-wave type. No translation or inversion takes one spin's atoms to the other's, but a twofold rotation does. So the two spins' bands are split, with a sign that changes across four surfaces through Γ. Of the orders that were searched, the best that isn't an altermagnet lies within 4 meV per Mn of it, which is too close to rank. An order that alternates from cell to cell is no altermagnet. For each of the 5 distinct ways to double the cell, the one that is most like this order was also run, with no atom moved from this order's own relaxed structure. The lowest of those, which alternates across the (100) planes, lies 11 meV per Mn higher. The energy that is given for the best other order counts the lowest of the doubled cells too.", "The splittings leave out spin–orbit coupling, and are between each band and the same band of the other spin at its k-point. A mean splitting is over a mesh of 251 k-points that is skewed to keep off the planes where symmetry allows no splitting. The largest splitting found in the top 1 eV of the filled states is 0.18 eV, between −0.73 and −0.55 eV from the Fermi level, at a point near k = (0.27, 0.12, 0.11). Bands are paired in order of energy, which understates a splitting where they cross. By its symmetry, a current is unpolarised in every direction. Here k is in the reciprocal axes of the conventional cell.", "The remaining notes are on the crystal's structure and ground state.", "The magnetic order is undecided, since the lowest states are too close to rank with confidence."]}, "run_times": {"this_property": ["r²SCAN single point with band energies (20 atoms, 320 k-points, bands at 125 k-points, spin-polarised): 36 s on 16 vCPUs (Intel Xeon).", "r²SCAN single point, 6 runs (spin-polarised): from 20 s (20 atoms, 192 k-points) to 1.7 min (40 atoms, 96 k-points) on 16 vCPUs (Intel Xeon), summing to 6.8 min.", "Together these used 2.0 vCPU-hours."]}}